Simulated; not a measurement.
{"formula": "RuPSe", "space_group": "P2_1/c", "property": "dielectric response", "method": {"name": "r²SCAN perturbation theory, at 0 K", "program": "dft", "known_error": "In our tests against measurements, in r²SCAN, electronic permittivities over 5, in transition metals' compounds, were typically 16% too high (12 crystals), and static ones from 20 to 40 were 16% off (20, mostly measured at room temperature)."}, "notes": ["In our tests on crystals that have gaps under 1.5 eV and no Pb or Bi, the electronic permittivity was up to 40% off.", "The indices and the reflectance, at normal incidence, hold well below the gap and above the vibrations, and the polarisability is by Clausius and Mossotti's relation. A single permittivity is a mean over directions, and the single index and the reflectance follow from the mean electronic permittivity. The principal indices are listed lowest first, and the birefringence is their spread.", "Tensors have x along a and y in the plane of a and b, and a Born tensor is that of the atom at its site's listed position, with a row for each direction of the field.", "The listed frequencies are harmonic, at Γ and transverse, with each degenerate set given once. Stability away from Γ wasn't calculated."], "caution": "Some of these results are doubtful; see the notes after them.", "values": {"static_permittivity": 26.3, "electronic_permittivity": 18.7, "ionic_permittivity": 7.63, "refractive_index": 4.32, "principal_refractive_indices": [4.246, 4.316, 4.399], "birefringence": 0.152, "reflectance_below_the_gap": 0.39, "electronic_polarisability_Å3_per_formula_unit": 10.0, "static_permittivity_tensor": [[26.5, 0, 0.6], [0, 26.3, 0], [0.6, 0, 26.1]], "electronic_permittivity_tensor": [[18.6, 0, 0], [0, 19.3, 0], [0, 0, 18.0]], "born_charges_e": [{"site": "Ru", "mean": -5.39, "tensor": [[-5.69, -0.21, -0.31], [0.45, -4.98, -0.36], [-0.11, 0.11, -5.51]]}, {"site": "P", "mean": 3.28, "tensor": [[3.28, 0.4, 0.64], [0.52, 3.12, -0.49], [-0.16, -0.29, 3.43]]}, {"site": "Se", "mean": 2.12, "tensor": [[2.41, -0.01, -0.33], [0.35, 1.86, -0.16], [0.27, -0.16, 2.08]]}], "infrared_active_frequencies_cm-1": [162, 174, 211, 215, 229, 240, 241, 298, 307, 309, 315, 342, 349, 362, 368], "permittivity_that_each_adds": [0.0, 0.09, 0.04, 0.28, 0.06, 1.21, 0.83, 0.47, 0.13, 0.0, 1.99, 1.13, 0.12, 0.09, 1.19], "other_optical_frequencies_cm-1": [138, 142, 165, 165, 211, 218, 238, 240, 245, 254, 283, 283, 308, 332, 346, 346, 349, 382], "highest_polar_longitudinal_frequency_cm-1": 411}, "structure": {"cell": {"a": 5.937, "b": 5.948, "c": 6.016, "beta": 112.01}, "sites": [["Ru", "4e", 0.2355, 0.0098, 0.2102], ["P", "4e", 0.3553, 0.1282, 0.6203], ["Se", "4e", 0.1657, 0.6234, 0.308]], "relaxed_in": "r²SCAN", "starting_structure": "a calculated one from the Materials Project"}, "ground_state": {"method": "r²SCAN", "program": "dft", "energy_above_hull_meV_per_atom": 157, "magnetic_order": "none"}, "notes_on_the_results": {"notes": ["The k-mesh may be coarse for the vibrations. It wasn't refined further, since a small error in their forces would change the static permittivity by under 4%.", "The least direct gap is only 0.96 eV in r²SCAN, whose gaps are usually too narrow, so the electronic permittivity and the figures that follow from it may be too large. In our tests r²SCAN's ε∞ was 7% above measurement in GaAs, but 29% in Cu₂O, whose band edge has d states.", "Of the 7.63 that the ions add to the mean permittivity, 1.99 comes from the vibration at 315 cm⁻¹ (kinetic energy 69% P and 28% Ru), 1.21 from that at 240 cm⁻¹ (58% Se and 41% Ru) and 1.19 from that at 368 cm⁻¹ (84% P and 11% Ru). The lowest vibration that adds 0.1 or more is at 215 cm⁻¹ (53% Se and 46% Ru), and adds 0.28. The polar vibrations' mean frequency, weighted by what each adds and taken over inverse squares, is 289 cm⁻¹.", "The lowest optical vibration's kinetic energy is 59% Se and 32% Ru, and the highest one's 86% P and 14% Se.", "The structure's symmetry forbids piezoelectricity.", "The remaining notes are on the crystal's structure and ground state.", "The crystal lies 157 meV per atom above another structure of this formula, one from our own calculations in space group P2_1/c too but with its atoms arranged differently.", "In r²SCAN, a gap as narrow as this crystal's is often half the real one, or less."]}, "run_times": {"this_property": ["r²SCAN DFPT Γ-point phonons, permittivity and Born charges with their ground state (12 atoms, 120 k-points, further k-points of its own for the field's response): 1.9 min on 16 vCPUs (AMD EPYC)."]}}